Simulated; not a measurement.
{"film": "amorphous In–Ga–Zn oxide (In:Ga:Zn = 1:1:4)", "defect": "an oxygen vacancy", "series": "Oxygen vacancies in amorphous In–Ga–Zn oxide (In:Ga:Zn = 1:1:4), from site to site", "method": "Plane-wave PAW DFT in our DFT code, at the one k-point (¼, ¼, ¼) and at the film's own fixed lattice. r²SCAN found the structures, with the middle of a smooth cutoff at 330 eV in the searches and then at 540 eV. HSE06, DD-PBE0 and HISS are single points at those structures, at 510 eV. DD-PBE0 has 1/ε∞ = 0.272 of exact exchange, by the film's calculated ε∞, and HISS is a double range-separated hybrid. An even number of electrons was relaxed without spin, and then tested for a lower magnetic state in r²SCAN, but in the hybrids only at saddles with a narrow gap. \"HSE06, relaxed\" is no single point, but has each structure converged again in HSE06. At each charge DFT relaxed starting structures about the site, and for a full shell that stayed there a learned potential proposed more. The lowest form at the site was taken, which needn't be the lowest in the cell. Where hops were searched, it then settled, step by step, into any lower minimum that it reaches with its electrons kept, either over less than 0.2 eV or, if that minimum is no hop away, by a way no higher than its lowest hop. Values are for the settled form unless they say otherwise. A vacancy lies at that O site of the perfect film which is left over when all O are matched to those by the least movement, so it can move while trapped electrons stay on some of the same metals. An ionised one often settles at another site, and its main level then includes that move. Annealing, which wasn't done, would let an ionised one find lower sites and the glass close up further about it, and so raise its levels. A formation energy has the Fermi level at the conduction edge, counts O from ½O₂ and H from ½H₂ at rest, and has Kumagai and Oba's correction for a charge's images. A level (q/q′) is the Fermi level at which those charges tie. Levels are counted from the same method's conduction edge in the perfect cell, with its atoms at rest, so a negative one is in the gap and a positive one in the band. That edge is at Γ, from a 2×2×2 mesh. Electrons that spread over more than a quarter of the atoms are the band's, and give no value. Atoms' shares and charges, lengths and harmonic wavenumbers are r²SCAN's. A free energy adds the ideal gas and three modes for each atom that comes or goes, and no other change in the film's vibrations or edges. To see whether the glass itself had relaxed, each full shell's form was undone, with any missing O put back in the best of up to 25 holes. A form one hop away wasn't, and may include such a gain. It's the end of one of the lowest few hops, and others may end lower. In, Ga and Zn count as bonded to O within 2.65, 2.35 and 2.5 Å, and to H within 2.45, 2.2 and 2.25. A bond to O is broken or made if it passes that by 0.15 Å on both sides. Coordinates are in Å from the O, the vacant site, the H or the middle of two H.", "film's_making": "The film is modelled by 6 cubic, periodic and stoichiometric cells of 156 atoms, with no surface and no hydrogen of their own. A learned potential cooled each from a melt, at 10 K/ps from 1,900 to 700 K, at no pressure. 2 more of this film's cells were dropped for beginning to crystallise. r²SCAN relaxed the cells to zero pressure, though a cube keeps a shear stress of about 1 GPa, and aged them: it put a vacancy (neutral, and +2) or a proton at each O, or a hydride beside each metal atom, relaxed, undid that and relaxed again, and kept any form that was over 0.04 eV lower with no O–O or metal–metal bond. A wider search can still find lower ones. A sputtered or ALD film isn't made so, and its structure may differ.", "known_errors": "At 34 sites r²SCAN's search was repeated with twice the effort and another seed. Of their 60 forms, 49 kept their energy within 0.05 eV. Seven came out lower, by up to 0.4 eV (about 30% of r²SCAN's gap), and four higher, by up to 0.75. Forms in five compositions were relaxed again in cells eight times as large, in r²SCAN at the lower cutoff and with no new search. Some bare vacancies then gave their electrons to the band, and fell by 0.4 to 1.5 eV (30% of r²SCAN's gap or more), so the small cell can hold forms that a film wouldn't. They were all three neutral ones whose filled level lay within 0.3 eV of the conduction edge, three of 13 from there to 0.7, and seven of nine at +1 within 0.6, but none of 13 deeper forms. With electrons kept at the defect, 39 levels moved by 0.05 eV (root mean square; 4% of that gap), and 81 formation energies by 0.06, but 20 others, in which more than five atoms move over 0.5 Å, by 0.18 (15%). At the same structures, 16 r²SCAN levels differed in VASP by 0.04 eV, and 40 formation energies by 0.07 (root mean squares; 3 and 5% of the gap). From each method's conduction edge, 29 levels lay on average 0.57 eV higher in r²SCAN than in the RPA with G₀W₀'s edge, and 0.40 higher in HSE06 (19 and 14% of G₀W₀'s gap). DD-PBE0's and HISS's differed from the RPA's by 2 and 5% of it (root mean squares), though their gaps are 17% wider. Where the ionised vacancy barely stays at its site, how far it settles depends on the search. ", "lab_check": "We found no measured thermodynamic level or formation energy of this defect in an amorphous film, so those and their trends with composition are unchecked. In crystalline ZnO, each method makes the vacancy deep, with no stable +1 charge, as is observed. Its filled level's depth there was 32% (1.0 eV) less than its absorption peak's energy in HSE06, which misses our bar of 0.8 eV, and 9 to 11% less in DD-PBE0 and HISS. With no bar set, 53 neutral vacancies' filled levels in amorphous InGaZnO₄ were compared with the mean optical depths of states in two sorts of transistor, which were put down to vacancies only by comparison with DFT. On average HSE06's were 17 and 31% too shallow, DD-PBE0's 36 and 13% too deep, and HISS's within 15%. HSE06's gap of amorphous InGaZnO₄ is 21% under measured ones, and DD-PBE0's and HISS's are 8 to 9% over.", "cell": {"atoms": "In12 Ga12 Zn48 O84", "side_Å": 12.52, "film's_density_g/cm³": 5.7}, "site": "cell 4, site 133 (Zn4), an O that was chosen at random, apart from its cell's others", "that_O_in_the_perfect_film": {"its_metals_(and_how_many_O_each_has)": "Zn at 1.89 Å (4 O), Zn at 1.99 Å (4 O), Zn at 2.03 Å (4 O), Zn at 2.08 Å (4 O)", "Bader_charge_e": -1.28, "electron's_potential_energy_over_the_mean_at_O_eV": 0.21, "atoms_within_3.5_Å_xyz": "O 0.00 0.00 0.00; Zn -0.33 1.56 1.01; Zn -1.71 -0.98 -0.24; Zn 1.78 -0.05 -0.97; Zn 0.54 -1.59 1.23; O 2.37 -1.36 0.57; O -0.80 -2.76 0.40; O 0.36 -1.86 -2.38; O -2.70 -0.65 1.39; O 2.44 1.85 -1.13; O 0.82 3.12 0.91; O -2.76 -0.56 -1.83; O 1.05 -1.08 3.01; O -2.19 2.37 1.01; Zn -1.26 -0.91 -3.01; O -0.45 1.61 3.02; Zn 0.49 -3.29 -1.02"}, "cell's_gap_eV": {"r²SCAN": 1.25, "HSE06": 2.41, "DD-PBE0": 3.32, "HISS": 3.31, "HSE06, relaxed": 2.46}, "calculated_static_permittivity_in_the_correction": 12.2, "charges": [{"charge": "+2", "starting_structures": "28, of which 2 went to another place or bonding", "film's_change": {"furthest_move": "O by 1.17 Å", "move_over_0.5_Å": "3 O and 3 Zn", "bonds_broken": "1 In–O and 3 Zn–O", "bonds_made": "5 Zn–O"}, "atoms_within_3.5_Å_xyz": "O -0.04 -1.21 -1.51; Zn 1.68 -0.22 -1.13; Zn -1.70 -1.18 -0.27; Zn -0.25 1.45 1.59; O 0.49 -0.33 2.36; O 2.23 -1.37 0.53; Zn 0.77 -2.16 1.59; O -0.77 -2.82 0.58; O -2.65 -0.62 1.30; O 2.27 1.68 -1.16; O 0.80 2.93 0.99; O -2.04 2.27 1.05; Zn 0.42 -3.14 -1.00; Zn 0.79 3.06 -1.02; Zn -1.36 -0.81 -2.96; O -2.90 -0.59 -1.79", "formation_energy_eV": {"r²SCAN": 3.2, "HSE06": 3.5, "DD-PBE0": 4.35, "HISS": 4.73, "HSE06, relaxed": 3.54}, "of_which_the_images'_correction_in_r²SCAN_eV": 0.4, "a_lower_form_one_hop_away": {"hop": "the vacancy moves", "barrier_in_r²SCAN_eV": 0.27, "formation_energy_eV": {"r²SCAN": 2.79, "HSE06": 3.1, "DD-PBE0": 3.94, "HISS": 4.29, "HSE06, relaxed": 3.12}}}, {"charge": "+1", "starting_structures": "8, of which 4 gave electrons to the conduction band", "trapped_electrons": {"of_the_highest_filled_level": "Zn with 3 O has 25% (and gains 0.34 e), Zn with 4 O has 6% (and gains 0.07 e), Zn with 4 O has 4% (and gains 0.05 e)", "closest_of_those_metals": "Zn–Zn at 3.07 Å, against 3.15 in the perfect film"}, "film's_change": {"furthest_move": "O by 1.11 Å", "move_over_0.5_Å": "1 O and 1 Zn", "bonds_broken": "1 In–O and 1 Zn–O", "bonds_made": "3 Zn–O"}, "trapped_electrons'_Kohn–Sham_level_eV": {"r²SCAN": -0.1, "HSE06": -0.44, "DD-PBE0": -1.18, "HISS": -0.77, "HSE06, relaxed": -0.58}, "formation_energy_eV": {"r²SCAN": 3.53, "HSE06": 3.69, "DD-PBE0": 4.16, "HISS": 4.57, "HSE06, relaxed": 3.71}, "of_which_the_images'_correction_in_r²SCAN_eV": 0.13}, {"charge": "0", "starting_structures": "35, of which 9 gave electrons to the conduction band", "trapped_electrons": {"of_the_highest_filled_level": "Zn with 2 O has 13% (and gains 0.54 e), Zn with 3 O has 12% (and gains 0.38 e), Zn with 3 O has 10% (and gains 0.32 e)", "closest_of_those_metals": "Zn–Zn at 2.39 Å, against 2.76 in the perfect film"}, "film's_change": {"furthest_move": "Zn by 1.10 Å", "move_over_0.5_Å": "5 Zn", "bonds_broken": "3 Zn–O", "bonds_made": "4 Zn–O"}, "atoms_within_3.5_Å_xyz": "Zn 0.45 -0.98 1.03; Zn -0.45 1.36 1.06; Zn -1.72 -0.82 0.04; O 2.25 -1.33 0.49; Zn 2.69 0.07 -0.83; O 0.41 -1.77 -2.39; O -1.12 -2.85 0.15; O 0.76 2.89 0.89; O -2.71 -0.51 -1.60; O 1.07 -1.02 2.90; Zn -1.26 -0.82 -2.94; Zn 0.47 -3.18 -0.99; O -2.25 2.30 1.04; O 2.53 1.93 -1.23; O -2.99 -0.75 1.55; Zn 0.92 3.19 -1.03", "trapped_electrons'_Kohn–Sham_level_eV": {"r²SCAN": -1.1, "HSE06": -1.88, "DD-PBE0": -2.73, "HISS": -2.51, "HSE06, relaxed": -1.86}, "formation_energy_eV": {"r²SCAN": 3.56, "HSE06": 3.45, "DD-PBE0": 3.48, "HISS": 3.73, "HSE06, relaxed": 3.44}}], "level_(+2/0)_from_the_conduction_edge_eV": {"r²SCAN": 0.18, "HSE06": -0.03, "DD-PBE0": -0.44, "HISS": -0.5, "HSE06, relaxed": -0.05}, "that_level_with_the_lower_forms_one_hop_away_eV": {"r²SCAN": 0.38, "HSE06": 0.17, "DD-PBE0": -0.23, "HISS": -0.28, "HSE06, relaxed": 0.16}, "stable_charge_at_the_conduction_edge,_before_any_hop": {"r²SCAN": "+2", "HSE06": "0", "DD-PBE0": "0", "HISS": "0", "HSE06, relaxed": "0"}, "those_methods_agree_on_it": false, "levels_with_every_charge_at_the_chosen_site_eV": {"(+2/+1)": {"r²SCAN": 0.34, "HSE06": 0.19, "DD-PBE0": -0.19, "HISS": -0.16, "HSE06, relaxed": 0.17}, "(+1/0)": {"r²SCAN": 0.03, "HSE06": -0.24, "DD-PBE0": -0.68, "HISS": -0.84, "HSE06, relaxed": -0.27}}, "correlation_energy_U_there,_the_second_electron's_level_less_the_first's_eV": {"r²SCAN": -0.31, "HSE06": -0.43, "DD-PBE0": -0.49, "HISS": -0.68, "HSE06, relaxed": -0.44}, "notes": ["At charge +1, in r²SCAN, HSE06 and relaxed HSE06, the highest filled level lies over the conduction edge or within 0.6 eV of it, so in a larger cell the band may take its electrons.", "In HSE06 and relaxed HSE06, the other charge is the stable one after that hop."], "note_on_the_runs": "A run of rough relaxations has up to four, with the time of all and the steps of the longest.", "run_times": ["rough r²SCAN relaxations of a search, in our DFT code, 33 runs (155 to 156 atoms): 61 to 869 s each on 8 vCPUs (AMD EPYC).", "relaxations with a learned potential, and not DFT, 2 runs (155 atoms): 6 s each on one shared H100.", "r²SCAN relaxation and single point, in our DFT code, 5 runs (155 to 156 atoms): 157 to 650 s each on 8 vCPUs (AMD EPYC, Intel Xeon).", "single points in HSE06, DD-PBE0, HISS, with the search for lower states, in our DFT code, 3 runs (155 to 156 atoms): 35 to 58 s each on one H200.", "HSE06 relaxation and single point, in our DFT code, 3 runs (155 to 156 atoms): 20 to 27 s each on one H200.", "rough r²SCAN relaxations of a search, in our DFT code, 5 runs (155 atoms): 155 to 365 s each on 4 vCPUs (AMD EPYC, Intel Xeon).", "single points in HSE06, DD-PBE0, HISS, with the search for lower states, in our DFT code (155 atoms): 95 s on one H100.", "HSE06 relaxation and single point, in our DFT code (155 atoms): 44 s on one H100.", "the molecule O₂ in each method, in our DFT code (2 atoms): 50 s on one H200.", "r²SCAN force constants by finite differences, in our DFT code (156 atoms): 231 s on 8 vCPUs (AMD EPYC).", "rough r²SCAN relaxations of a search, in our DFT code (156 atoms): 9 s on one H200.", "r²SCAN relaxation and single point, in our DFT code (156 atoms): 16 s on one H200.", "single points in r²SCAN, HSE06, DD-PBE0, HISS, with the search for lower states, in our DFT code (156 atoms): 97 s on one H200.", "single points in HSE06, with the search for lower states, in our DFT code (156 atoms): 31 s on one H200."]}